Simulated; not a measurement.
{"formula": "Ni6RuPt", "space_group": "P4/mmm", "property": "Bader charges", "method": {"name": "r²SCAN, with Bader's analysis of the density", "program": "our DFT code", "known_error": "In our tests on over 100 crystals, our DFT code's and VASP's mean charges of an element differed by 0.01 e in the median, and by about 0.3 e at most, in perchlorates, where our DFT code's match a calculation with all the electrons."}, "notes": ["Sites are numbered by element in the order of the structure's list, and are given only where an element's atoms differ by 0.05 e or more.", "A Bader charge is not an oxidation state: in a salt it's usually smaller, and in an alloy it also counts how the atoms share the space.", "Our own script averages the atoms' charges, and gives any maximum of the density on a bond between two like atoms of a non-metal or metalloid to those atoms.", "Electrons between the atoms, as in an electride, count as an atom's unless the density has a maximum there.", "The values leave out spin–orbit coupling.", "The remaining notes are on the crystal's structure and ground state.", "The magnetic orders were compared without spin–orbit coupling, which is strong on Ru, and can change which is lowest.", "r²SCAN can give a metal moments that are too large, or that the real one lacks, and can choose the wrong order."], "values": {"mean_charges_e": {"Ni": 0.13, "Ru": -0.06, "Pt": -0.7}, "charges_of_unlike_sites_e": {"Ni1": 0.03, "Ni2": 0.22, "Ni3": 0.13}, "mean_basin_volumes_Å3": {"Ni": 10.5, "Ru": 14.2, "Pt": 16.8}}, "structure": {"cell": {"a": 3.619, "c": 7.19}, "sites": [["Ni", "1a", 0, 0, 0], ["Ni", "1b", 0, 0, 0.5], ["Ni", "4i", 0, 0.5, 0.2451], ["Ru", "1c", 0.5, 0.5, 0], ["Pt", "1d", 0.5, 0.5, 0.5]], "relaxed_in": "r²SCAN", "starting_structure": "a calculated one from the Alexandria database"}, "ground_state": {"method": "r²SCAN", "program": "our DFT code", "energy_above_hull_meV_per_atom": 57, "magnetic_order": "ferromagnetic"}, "run_times": {"this_property": ["Our DFT code, r²SCAN single point with Bader charges (8 atoms, 968 k-points, spin-polarised): 59 s on 4 vCPUs (AMD EPYC)."]}}